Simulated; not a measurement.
{"formula": "MgGa2Te3Se", "space_group": "P1", "property": "piezoelectric response", "method": {"name": "r²SCAN+rVV10, from the Berry phases and stresses of strained cells, the Born charges and the vibrations at Γ, at 0 K, with the response to a field in r²SCAN", "program": "dft", "known_error": "In our tests of r²SCAN on three crystals like wurtzite, d₃₃ was 2 to 20% from the measured one, and a soft crystal's coefficients, or those whose electrons' and atoms' parts largely cancel, can be much further off."}, "notes": ["The coefficients are the independent ones of one domain, in Voigt's notation, with x along a and y in the plane of a and b. e is for a held strain, and d for a free crystal. Both change sign in the inverted crystal.", "The values leave out spin–orbit coupling.", "The remaining notes are on the crystal's structure and ground state.", "The gap in r²SCAN+rVV10 is typically 20 to 30% too narrow, by our tests.", "With spin–orbit coupling a gap in r²SCAN+rVV10 is usually too narrow, so it needn't be nearer the real one than the gap without."], "caution": "Some of these results are doubtful; see the notes after them.", "structure": {"cell": {"a": 6.035, "b": 6.106, "c": 7.112, "alpha": 115.06, "beta": 113.86, "gamma": 91.01}, "sites": [["Mg", "1a", 0, 0, 0], ["Ga", "1a", 0.5273, 0.5286, 0.0087], ["Ga", "1a", 0.7612, 0.2862, 0.5197], ["Te", "1a", 0.1496, 0.1425, 0.7354], ["Te", "1a", 0.4024, 0.8855, 0.2875], ["Te", "1a", 0.9106, 0.4336, 0.2848], ["Se", "1a", 0.621, 0.6266, 0.7463]], "relaxed_in": "r²SCAN+rVV10", "starting_structure": "a calculated one from the Open Quantum Materials Database"}, "values": {"largest_longitudinal_e_C_per_m2": 0.14, "largest_longitudinal_d_pC_per_N": 2.9, "largest_shear_d_pC_per_N": 5.4, "size_of_hydrostatic_d_pC_per_N": 0.3, "largest_longitudinal_g_mV_m_per_N": 32.8, "largest_thickness_coupling_k2_percent": 0.3, "largest_shear_thickness_coupling_k2_percent": 0.6, "largest_clamped_film_e31f_C_per_m2": 0.13, "largest_harvesting_figure_GPa": 0.18, "e_C_per_m2": {"e11": -0.01, "e12": -0.01, "e13": -0.02, "e14": -0.07, "e15": -0.03, "e16": 0.01, "e21": -0.03, "e22": 0.04, "e23": 0.01, "e24": 0.0, "e25": -0.08, "e26": 0.0, "e31": -0.01, "e32": -0.02, "e33": -0.01, "e34": 0.03, "e35": 0.02, "e36": -0.12}, "d_pC_per_N": {"d11": -0.2, "d12": 0.3, "d13": -0.4, "d14": -2.6, "d15": -1.1, "d16": 0.5, "d21": -1.3, "d22": 1.6, "d23": -0.2, "d24": -0.1, "d25": -3.0, "d26": 0.0, "d31": 0.5, "d32": -0.2, "d33": -0.4, "d34": 0.9, "d35": 0.8, "d36": -5.4}}, "ground_state": {"method": "r²SCAN+rVV10", "program": "dft", "energy_above_hull_meV_per_atom": 43, "magnetic_order": "none"}, "notes_on_the_results": {"notes": ["Elastic constants, with the atoms free and no field: C₁₁ = 49.1, C₁₂ = 21.5, C₁₃ = 29.1, C₂₂ = 48.7, C₂₃ = 29.0, C₃₃ = 48.8, C₄₄ = 27.7, C₅₅ = 27.7 and C₆₆ = 22.3 GPa, among others.", "The longitudinal e is largest in size along (x, y, z) = (−0.53, −0.58, 0.61), at −0.14 C/m². Of that, +0.51 comes from the electrons with the atoms held, and −0.65 from the atoms' shifts.", "A plate's most nearly longitudinal thickness vibration has a coupling k² of up to 0.3%, with the plate's normal along (x, y, z) = (−0.49, −0.62, 0.61). Along it, the static permittivity with the cell held is 9.9, and the stiffness against stretching is 68 GPa. A shear thickness vibration's k² is up to 0.6%, with the normal along (x, y, z) = (−0.69, 0.00, 0.72). Its motion is along (x, y, z) = (0.09, 0.99, 0.06), with an e of 0.11 C/m² in size and a stiffness at zero field of 25.4 GPa. The static permittivity along that normal is 10.2.", "In a film that its substrate holds in the plane, the transverse coefficient e₃₁,f, which is the charge on its faces for a stretch in the plane, is up to 0.13 C/m² in size, with the film's normal along (x, y, z) = (0.05, 0.05, 1.00). With that normal, e₃₁,f is −0.13 C/m² for a stretch along (x, y, z) = (0.70, 0.71, −0.07), against +0.11 for one across that. Of the −0.13, +0.46 comes from the electrons with the atoms held, and −0.59 from the atoms' shifts, to which the vibration at 185 cm⁻¹ (61% Ga and 35% Te, by kinetic energy) gives −0.33. The harvesting figure e₃₁,f²/ε is up to 0.18 GPa, with the normal along (x, y, z) = (0.05, 0.05, 1.00), where the film's relative permittivity is 10.5.", "In size, the largest longitudinal d is 2.9 pC/N, along (x, y, z) = (−0.48, −0.66, 0.58). The largest voltage coefficient g of a plate with electrodes on its faces, which is d over the free crystal's permittivity, both along its normal, is 32.8 mV m/N, along (x, y, z) = (−0.48, −0.67, 0.56). The largest shear coefficient of any cut is 5.4 pC/N in size, with the field along (x, y, z) = (0.01, 0.00, 1.00), and the shear in the plane normal to the field. The hydrostatic coefficient, which is the polarisation that an equal pressure on all sides gives, is 0.3 pC/N in size.", "The electrons' and the atoms' parts largely cancel, so e and the figures that follow from it are rough.", "A run warned that its k-mesh is coarse for the Berry phase, since the states at two neighbouring points overlap by only 0.76. So e and the figures that follow from it may be off, by an amount that we haven't tested."]}, "run_times": {"this_property": ["r²SCAN+rVV10 finite-difference Γ-point phonons with their ground state (7 atoms, 96 k-points): 4.1 min on 16 vCPUs (Intel Xeon).", "r²SCAN DFPT permittivity and Born charges with their ground state (7 atoms, 96 k-points, 180-point k-mesh for the density and further k-points of its own for the field's response): 2.5 min on 16 vCPUs (Intel Xeon).", "r²SCAN+rVV10 single point with Berry-phase polarisation, 13 runs (7 atoms, 4×4×4 k-mesh): 12 to 14 s each on 4 vCPUs (AMD EPYC), summing to 2.7 min.", "Together these used 2.0 vCPU-hours."]}}